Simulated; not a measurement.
{"formula": "Ba2BiSb2", "space_group": "P4/mbm", "property": "orbital make-up of the electronic states", "method": {"name": "r²SCAN+rVV10, with Löwdin's projections of the states", "program": "our DFT code", "known_error": "In our tests on 61 crystals, our DFT code and VASP agreed within 0.05 eV on a centre and 1 point on a share nine times in ten, but another choice of orbitals often changes a share by 10 to 60% of itself, and typically moves a centre by 0.1 eV, or by 0.3 for an early metal's d and 0.7 for a metal's p."}, "notes": ["Our DFT code projects the states on free atoms' orbitals, made orthogonal by Löwdin's method, and our own script averages over energy, so counts and shares are approximate.", "A shell's centre is the mean energy of the middle 80% of its filled states, over all its element's atoms, and its marks are the means around their 10% and 90% points. Its count includes its share of the bonds, so a formally empty shell has one too.", "Energies are from the Fermi level, and states are counted down to −17 eV. A shell may have gaps between its marks, so its centre is a mean and needn't be a level. Weight in a distant band can pull a mark far out, and the centre too.", "Densities of states are of both spins, and are converged to about 5%, except beside narrow peaks and in dips. Those at the Fermi level are averaged over about 0.1 eV, so beside a steep edge they take in its tail.", "The rest of the states lies in shells that aren't named, such as most elements' outer s, or in no orbital, as between the atoms. Most metals' empty p shells aren't projected on, so their neighbours' counts and shares take in part of that weight.", "The empty d shell of Ba is projected on for the shares, and not for the counts.", "The d shell of Ba is wide enough to take in part of the neighbours' states, so its weight at the Fermi level can be too high.", "These states are calculated without spin–orbit coupling, which would split Ba 5p, Bi 6p and Sb 5p."], "structure": {"cell": {"a": 8.479, "c": 5.059}, "sites": [["Ba", "4g", 0.1776, 0.6776, 0], ["Bi", "2b", 0, 0, 0.5], ["Sb", "4h", 0.3767, 0.8767, 0.5]], "relaxed_in": "r²SCAN+rVV10", "starting_structure": "a calculated one from the Alexandria database"}, "values": {"filled_shells": {"Ba 5p": {"electrons_per_atom": 6.0, "centre_eV": -14.09, "lower_mark_eV": -14.3, "upper_mark_eV": -13.7}, "Bi 6s": {"electrons_per_atom": 1.9, "centre_eV": -10.82, "lower_mark_eV": -11.4, "upper_mark_eV": -6.9}, "Bi 6p": {"electrons_per_atom": 3.7, "centre_eV": -2.29, "lower_mark_eV": -5.1, "upper_mark_eV": -0.4}, "Sb 5s": {"electrons_per_atom": 1.8, "centre_eV": -9.18, "lower_mark_eV": -10.9, "upper_mark_eV": -6.4}, "Sb 5p": {"electrons_per_atom": 4.1, "centre_eV": -2.55, "lower_mark_eV": -5.5, "upper_mark_eV": -1.0}}, "states_at_the_fermi_level_per_eV_per_atom": 0.59, "mean_states_per_eV_per_atom_in_ranges_from_the_fermi_level": {"−1.5 to 0 eV": 0.37, "−0.3 to 0 eV": 0.58, "0 to 0.3 eV": 0.56, "0 to 1.5 eV": 0.49}, "shares_at_the_fermi_level_percent": {"Sb 5p": 34, "Bi 6p": 30, "Ba 5d": 25, "Sb 5s": 5, "Bi 6s": 1, "the rest": 5}, "states_at_the_fermi_level_per_eV_per_atom_of_its_element": {"Ba 5d": 0.37, "Bi 6s": 0.038, "Bi 6p": 0.89, "Sb 5s": 0.072, "Sb 5p": 0.5}}, "ground_state": {"method": "r²SCAN+rVV10", "program": "our DFT code", "energy_above_hull_meV_per_atom": 54, "magnetic_order": "none"}, "notes_on_the_results": {"notes": ["Within 1.5 eV of the Fermi level the density of states, per eV and atom and averaged over about 0.1 eV, is highest (0.80) at +0.90 eV. Within 1.5 eV of the Fermi level it is lowest (0.22) at +0.45 eV.", "The remaining notes are on the crystal's structure and ground state.", "The crystal lies 54 meV per atom above another structure of this formula, a measured one (COD 4311687) in space group Immm."]}, "run_times": {"this_property": ["Our DFT code, r²SCAN+rVV10 single point with density of states, 2 runs (10 atoms, 175 k-points, 832-point k-mesh for the density of states): 19 s each on 16 vCPUs (AMD EPYC).", "Of these, the runs added for the analysis of the shells (methods run: r²SCAN+rVV10) used 5.1 vCPU-minutes.", "Of these, the runs added for the analysis of the Fermi level (methods run: r²SCAN+rVV10) used 5.1 vCPU-minutes.", "A calculation may also rest on runs that weren't added for it."]}}